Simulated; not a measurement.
{"formula": "Na3LiTh2Te6", "space_group": "C2/m", "property": "spin–orbit splittings at the band edges", "method": {"name": "r²SCAN with spin–orbit coupling", "program": "dft", "known_error": "In our tests on 11 semiconductors with no atom heavier than tellurium, r²SCAN's split-off energies were typically 5% under the measured ones (in Carrier and Wei, arXiv:cond-mat/0403409), while its gaps are usually too narrow, and its spin splittings have had only one test against measurement (Sakano et al., arXiv:1205.3005)."}, "notes": ["The bands, and so the gap, were made self-consistent with spin–orbit coupling, with no atom moved.", "The crystal has an inversion, which with time reversal keeps every level twofold, so no band's spins are split.", "Coordinates of k are in the reciprocal axes of the conventional cell.", "The remaining notes are on the crystal's structure and ground state.", "The gap in r²SCAN+rVV10 is typically 20 to 30% too narrow, by our tests.", "With spin–orbit coupling a gap in r²SCAN+rVV10 is usually too narrow, so it needn't be nearer the real one than the gap without."], "structure": {"cell": {"a": 7.774, "b": 13.458, "c": 7.817, "beta": 109.37}, "sites": [["Na", "2a", 0, 0, 0], ["Na", "4g", 0, 0.3335, 0], ["Li", "2d", 0, 0.5, 0.5], ["Th", "4h", 0, 0.1668, 0.5], ["Te", "4i", 0.2445, 0, 0.7397], ["Te", "8j", 0.2467, 0.3327, 0.738]], "relaxed_in": "r²SCAN+rVV10", "starting_structure": "a calculated one from the Alexandria database"}, "values": {"r²SCAN_gap_without_the_coupling_eV": 1.96, "r²SCAN_gap_with_the_coupling_eV": 1.78, "valence_top_at": "Γ", "conduction_bottom_at": "zone-boundary point k = (0, 1, 0)", "valence_spin_splitting_meV": 0, "valence_spin_splitting_coefficient_α_eV_Å": 0, "conduction_spin_splitting_meV": 0, "conduction_spin_splitting_coefficient_α_eV_Å": 0}, "ground_state": {"method": "r²SCAN+rVV10", "program": "dft", "energy_above_hull_meV_per_atom": 6, "magnetic_order": "none"}, "notes_on_the_results": {"notes": ["Without the coupling, neither edge is a threefold level that lies clear of the other bands, so no split-off energy is given."]}, "run_times": {"this_property": ["r²SCAN single point, 2 runs (12 atoms): 13 s (3×3×3 k-mesh) and 31 s (96 k-points) on 4 vCPUs (Intel Xeon).", "r²SCAN single point with band energies (12 atoms, 3×3×3 k-mesh, bands at 80 k-points): 11 s on 16 vCPUs (Intel Xeon).", "r²SCAN single point with band energies (12 atoms, 3×3×3 k-mesh, bands at 38 k-points): 32 s on 4 vCPUs (Intel Xeon).", "r²SCAN+SOC single point with band energies (12 atoms, 3×3×3 k-mesh, with a search for the band edges over many further k-points): 16 s on 16 vCPUs (Intel Xeon).", "Together these used 12 vCPU-minutes."]}}